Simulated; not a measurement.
{"formula": "CsDyS4", "space_group": "P4/nbm", "property": "point defect", "of": {"defect": "F on S's site"}, "method": {"name": "r²SCAN+rVV10 supercell at one k-point, searched from several starting structures in PBEsol, corrected for its size, and set against HSE06's band edges", "program": "VASP 6.6.1, with our DFT code for the band edges and the permittivity, and pydefect 0.10.1 for the correction"}, "notes": ["Charges from +1 to −1 were calculated, in a supercell of 48 atoms whose images lie 11.9 Å apart. There, at one mean-value k-point, away from Γ, VASP relaxed nine defect structures with PBEsol, and then, with r²SCAN+rVV10, the best at each charge that the defect held. A relaxation stops, often at its first step in the second functional, once it is predicted to gain under 4 meV more in the first or 8 meV in the second, and that gain is counted. One that runs out of steps may have up to 50 meV left. The size correction (after Kumagai and Oba) uses a static permittivity of 7.0 to 10.0 by axis.", "Only the nearest neighbours are listed, so longer bonds may be left out.", "The remaining notes are on the crystal's structure and ground state.", "Dy is calculated as trivalent, with its 4f electrons held in the core, so their moment and levels are left out. Its PAW file is pslibrary's, regenerated with an added f projector that was set by agreement with VASP.", "The gap in r²SCAN+rVV10 is typically 20 to 30% too narrow, by our tests."], "caution": "Some of these results are doubtful; see the notes after them.", "structure": {"origin_choice": 2, "cell": {"a": 5.931, "c": 8.568}, "sites": [["Cs", "2a", 0.25, 0.25, 0], ["Dy", "2b", 0.25, 0.25, 0.5], ["S", "8m", 0.1245, 0.8755, 0.3125]], "relaxed_in": "r²SCAN+rVV10", "starting_structure": "a calculated one from the Alexandria database"}, "values": {"host_band_gap_eV": 1.99, "stable_charges": null, "transition_levels": [{"charges": "0/-1", "above_valence_band_eV": null, "below_conduction_band_eV": null}], "formation_energy_with_fermi_level_at_valence_band_top_eV": {"0": null, "-1": 1.73}, "formation_energy_with_fermi_level_in_mid_gap_eV": null, "growth_for_these_energies": {"favours_the_defect": "most", "chemical_potentials_from_elements_at_0_K_eV": {"F": -4.21, "S": -0.07}, "in_equilibrium_with": ["solid Cs₂S₅ from the Materials Project", "solid Dy₆S₁₁ (structure by analogy)", "solid CsDyS₂ from the Materials Project", "solid DySF (structure by analogy)"]}}, "ground_state": {"method": "r²SCAN+rVV10", "program": "our DFT code", "energy_above_hull_meV_per_atom": 2, "magnetic_order_without_4f_moments": "none"}, "notes_on_the_results": {"notes": ["Aligned by the mean electrostatic potential, HSE06's valence-band top lies 0.34 eV below r²SCAN+rVV10's, and its conduction-band bottom 0.28 eV above r²SCAN+rVV10's, whose gap is 1.37 eV with the supercell's settings. The 4f electrons of Dy are held in the core, so any band edge, level or trapping that they would bring is left out. Unless it is said below, a deep level stays put while those edges move, so its depth changes by that edge's shift.", "At a charge of −1, it has 2 Dy at 2.19 Å, where S had 1 S at 2.11 Å (of which 1 S is now 2.91 Å away), and lies 1.0 Å off the site.", "These energies put the crystal 2 meV per atom above its competing phases of other formulas, which is within the functional's error, so it is taken as level with them, which narrows the chemical potentials' range or fixes them.", "By a count of its electrons it could be a donor, but no run at a positive charge gave a state that is counted. r²SCAN's valence band lies above HSE06's, and may cover a donor level. So any level near that band may be wrong, and a positive charge may be stable. The hole at a charge of 0 may then be deep, so that charge's energy and levels aren't settled. That charge may be the lowest in mid-gap, so the energy there isn't settled.", "These numbers aren't settled, and are only for information. The charges that came out stable are 0 and −1. With the Fermi level at the valence-band top, the formation energy came out at 1.64 eV at a charge of 0. Counted from the valence-band top, the runs put the level (0/−1) at 0.08 eV. In mid-gap the formation energy came out at 0.73 eV.", "F₂ is taken as no richer than at 1000 K and 1 bar, and all else is at 0 K. With the Fermi level less than 0.27 eV below the conduction-band bottom its energy is below zero, so it would form until it had pushed the Fermi level back."], "on_the_method": {"known_error": "Twenty donors' levels were 0.15 eV from measured ones on average, but the seven deeper than 0.1 eV were 0.4 off and the worst 1.4; formation energies were 0.5 eV off for Schottky and Frenkel pairs, nearly all in halides, and a like calculation of neutral oxygen vacancies was 0.8 eV off."}}, "run_times": {"this_property": ["Our DFT code, r²SCAN single point, 2 runs (12 atoms): 5 s (36 k-points) and 10 s (150 k-points) on 4 vCPUs (AMD EPYC).", "Our DFT code, r²SCAN single point with band energies (12 atoms, 36 k-points, bands at 65 k-points): 7 s on 16 vCPUs (AMD EPYC).", "Our DFT code, r²SCAN single point with band energies, 2 runs (12 atoms): 7 s (36 k-points, bands at 17 k-points) and 8 s (64 k-points, bands at 4 k-points) on 4 vCPUs (AMD EPYC).", "Our DFT code, HSE06 single point with band energies (12 atoms, 64 k-points, bands at 1 k-point): 84 s on 16 vCPUs (AMD EPYC).", "Our DFT code, r²SCAN DFPT Γ-point phonons, permittivity and Born charges with their ground state (12 atoms, 64 k-points, 64-point k-mesh for the field's response in a reduced basis, 672-point k-mesh for the sum of the electric susceptibility): 3.4 min on 16 vCPUs (AMD EPYC).", "pydefect, finite-size charge corrections, 11 runs: 2 to 3 s each on 4 vCPUs (AMD EPYC), summing to 27 s.", "Its runs, timed or not, include those on the perfect crystal, and any on an element, but not those behind its hull of competing phases."]}}